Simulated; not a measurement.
{"formula": "Li6Ge2O7", "space_group": "P2_1/c", "property": "relaxed structure and formation energy", "method": {"name": "r²SCAN", "program": "dft", "known_error": "On oxides and halides in our tests, it missed measured formation enthalpies by 0.07 eV per atom and volumes by 1% on average. Its competing phases and elements may have used any of our builds. Put on one zero, their energies agreed within 0.13 meV per atom in nine of ten, but about one magnetic run in fifty ended in another state."}, "notes": ["A learned potential took the relaxation's first steps, and DFT finished it. No distortion of lower symmetry was looked for, except any that an order of spins or orbitals brings, so the crystal may be unstable against one.", "The hull is built from a list of measured and predicted phases of these elements, in the same method. Most of those were relaxed by a learned potential and then loosely by DFT, which in a few left the potential's cell as it was.", "A label such as Li1 counts that element's sites, in the structure's order.", "The formation energy is relative to bcc Li, diamond Ge and O₂ molecules.", "Our list of phases has no other structure of this formula, so none was compared.", "The gap in r²SCAN is typically 20 to 30% too narrow, by our tests."], "structure": {"cell": {"a": 8.054, "b": 5.271, "c": 15.931, "beta": 117.36}, "sites": [["Li", "4e", 0.0079, 0.1936, 0.4568], ["Li", "4e", 0.1267, 0.6677, 0.257], ["Li", "4e", 0.1764, 0.0138, 0.3788], ["Li", "4e", 0.2604, 0.6471, 0.4844], ["Li", "4e", 0.3451, 0.1292, 0.8842], ["Li", "4e", 0.3987, 0.7121, 0.195], ["Ge", "4e", 0.1568, 0.1712, 0.1696], ["Ge", "4e", 0.44, 0.1488, 0.5871], ["O", "4e", 0.0198, 0.6773, 0.9288], ["O", "4e", 0.1291, 0.2285, 0.7675], ["O", "4e", 0.1609, 0.6564, 0.6605], ["O", "4e", 0.2671, 0.2219, 0.9825], ["O", "4e", 0.3362, 0.7311, 0.3802], ["O", "4e", 0.3826, 0.2115, 0.6845], ["O", "4e", 0.4431, 0.6802, 0.0894]], "relaxed_in": "r²SCAN", "before_relaxation": {"source": "a calculated one from the Materials Project", "space_group": "P2_1/c", "cell": {"a": 8.182, "b": 5.371, "c": 16.185, "beta": 117.33}, "sites": [["Li", "4e", 0.0086, 0.1941, 0.4571], ["Li", "4e", 0.1268, 0.6681, 0.2566], ["Li", "4e", 0.1785, 0.0133, 0.379], ["Li", "4e", 0.2608, 0.647, 0.4844], ["Li", "4e", 0.3463, 0.1298, 0.8843], ["Li", "4e", 0.3995, 0.7189, 0.1949], ["Ge", "4e", 0.1559, 0.1724, 0.1693], ["Ge", "4e", 0.4394, 0.1492, 0.5869], ["O", "4e", 0.0201, 0.6762, 0.9284], ["O", "4e", 0.1295, 0.2279, 0.7672], ["O", "4e", 0.1597, 0.6525, 0.6599], ["O", "4e", 0.2679, 0.2218, 0.9827], ["O", "4e", 0.338, 0.73, 0.3802], ["O", "4e", 0.382, 0.212, 0.6843], ["O", "4e", 0.4424, 0.677, 0.0891]]}}, "values": {"formation_energy_eV_per_atom": -2.136, "energy_above_hull_meV_per_atom": 6, "cohesive_energy_eV_per_atom": 4.61, "band_gap_eV": 4.74, "gap_is_direct": true, "least_direct_gap_eV": 4.74, "density_g_per_cm3": 3.31, "volume_Å3_per_atom": 10.01, "magnetic_order": "none", "dimensions_of_bonding": 3, "is_polar": false, "nearest_neighbours_Å": {"Ge–O": 1.73, "Li–O": 1.85}, "neighbours": {"Li1 and Li4": "4 O at 1.88 to 2.06 Å [LiO₄, with angles of 96 to 127°]", "Li2": "4 O at 1.92 to 2.09 Å [LiO₄ tetrahedron, angles 97 to 123°]", "Li3": "4 O at 1.96 to 2.13 Å [LiO₄, with angles of 94 to 137°; 1 more O at 2.80 Å]", "Li5": "4 O at 1.85 to 2.00 Å [LiO₄ tetrahedron, angles 103 to 124°]", "Li6": "4 O (3 at 1.87 to 1.96 and 1 at 2.24 Å) [LiO₄, with angles of 83 to 123°]", "Ge1 and Ge2": "4 O at 1.73 to 1.84 Å [GeO₄ tetrahedron, angles 100 to 115°]", "O1, O2, O4 and O5": "1 Ge at 1.75 to 1.76 Å and 4 Li at 1.90 to 2.13 Å", "O3 and O7": "1 Ge at 1.73 Å and 3 Li at 1.85 to 1.92 Å", "O6": "2 Ge at 1.83 and 1.84 Å and 2 Li at 1.96 and 2.24 Å"}, "shortest_distances_of_other_pairs_Å": {"Li–Li": 2.3, "Li–Ge": 2.69, "Ge–Ge": 3.25}, "lowest_mixture_of_other_formulas": [{"formula": "Li4GeO4", "space_group": "Cmcm", "share_of_atoms": 0.6, "formation_energy_eV_per_atom": -2.148, "structure_is_from": "the Materials Project"}, {"formula": "Li2GeO3", "space_group": "C2/c", "share_of_atoms": 0.4, "formation_energy_eV_per_atom": -2.133, "structure_is_by_analogy": true}], "energy_above_that_mixture_meV_per_atom": 6}, "notes_on_the_results": {"notes": ["Through its 4 O, each Li shares edges with 0 to 3 Li and 0 to 1 Ge, and corners with 5 to 9 Li (Li–O–Li 76 to 141°) and 4 Ge. Through its 4 O, Ge1 shares corners with 13 Li and 1 Ge (Ge–O–Ge 125°). Through its 4 O, Ge2 shares an edge with 1 Li, and corners with 11 Li and 1 Ge (Ge–O–Ge 125°).", "The Li₂GeO₃ in the mixture lies 5 meV per atom below a measured form, which is in space group Cmc2_1 (COD 8103600).", "The relaxed crystal is itself among the listed phases, one from the Materials Project, and the Materials Project or the COD lists a sample in its space group.", "No moments survive from a start with parallel spins.", "The band gap is direct, at Γ."]}, "run_times": {"relaxation_and_ground_state": ["The learned potential PET-MAD, first guess at the structure, which DFT may not use (60 atoms): 26 s on 4 vCPUs (AMD EPYC).", "r²SCAN single point, 2 runs (60 atoms): 15 s (72 k-points) and 16 s (18 k-points, spin-polarised) on 16 vCPUs (AMD EPYC).", "r²SCAN relaxation (60 atoms, 18 k-points, 5 steps): 20 s on 16 vCPUs (AMD EPYC).", "r²SCAN single point with band energies, 2 runs (60 atoms, 18 k-points): 13 s (bands at 5 k-points) and 25 s (bands at 54 k-points) on 16 vCPUs (AMD EPYC).", "Together these used 25 vCPU-minutes."]}}